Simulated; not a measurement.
{"formula": "Ti8Nb2Rh", "space_group": "C2/m", "property": "magnetic ground state among collinear orders", "method": {"name": "r²SCAN", "program": "dft", "known_error": "On metals with no moment on V to Ni or in an f shell in our tests, it told rightly whether a magnet has a net moment or is an antiferromagnet in 4 of 7, gave moments to 7 of 18 that have no magnetic order, and made weak magnets' moments several times too large. Its competing phases and elements may have used any of our builds. Put on one zero, their energies agreed within 0.13 meV per atom in nine of ten, but about one magnetic run in fifty ended in another state."}, "notes": ["The moments are spins alone, and a site's is that within a sphere whose radius is about 0.4 of its atom's shortest bond.", "A label such as Ti1 counts that element's sites, in the structure's order."], "caution": "Some of these results are doubtful; see the notes after them.", "structure": {"cell": {"a": 15.319, "b": 4.511, "c": 5.369, "beta": 90.49}, "sites": [["Ti", "4i", 0.0819, 0, 0.5854], ["Ti", "4i", 0.1692, 0, 0.0979], ["Ti", "4i", 0.3551, 0, 0.1987], ["Ti", "4i", 0.4554, 0, 0.7245], ["Nb", "4i", 0.2684, 0, 0.6488], ["Rh", "2a", 0, 0, 0]], "relaxed_in": "r²SCAN", "starting_structure": "a calculated one from the Alexandria database"}, "values": {"magnetic_order": "antiferromagnetic", "kind_of_order_is_decided_in_this_method": false, "net_moment_μB_per_formula_unit": 0.0, "site_moments_μB": {"Ti1": [0.17, -0.17], "Ti2": [0.29, -0.29], "Ti3": [0.41, -0.41], "Ti4": [0.31, -0.31], "Nb": [0.21, -0.21]}, "list_of_orders": [{"order": "the ground state's order (spins opposed in all of the Ti1–Ti1 pairs at 2.67 Å)", "energy_meV_per_magnetic_atom": -1.1}, {"order": "no moments", "energy_meV_per_magnetic_atom": 0}]}, "ground_state": {"method": "r²SCAN", "program": "dft", "energy_above_hull_meV_per_atom": 39}, "notes_on_the_results": {"notes": ["By their coarse meshes of k-points, the list's energies can be several meV off.", "The magnetic order is undecided, since the lowest states are too close to rank with confidence. The values are for one of them. Spins are opposed in all of the Ti4–Ti4 pairs at 2.78 Å and in none of the Ti2–Ti3 pairs at 2.78 Å. DFT often gives a metal weak moments that the real one lacks, so this one's may not be real.", "This is the lowest state found from 14 collinear starts. The list's distances and energies, per magnetic atom, are from rougher runs with fewer k-points, on the structure relaxed from parallel spins. With the two compared states relaxed and with the full k-points, this state lies 1.8 meV per magnetic atom below the state without moments. The atoms that count as magnetic here are 3/4 of the Ti and all of the Nb."]}}